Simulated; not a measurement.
{"film": "amorphous In–Zn oxide (In:Zn = 5:1)", "defect": "one added H", "method": "Plane-wave PAW DFT in VASP 6.6.1, with the potentials In_d, Ga_d_GW, Zn, O and H, at 450 eV, in a periodic amorphous cell of about 72 metal atoms, made self-consistent at the one k-point (¼, ¼, ¼). Each run begins with a rough one in PBEsol, which in a charged cell gives a BRMIX warning, as it starts from neutral atoms. Every run is a single point at a structure that r²SCAN relaxed in our DFT code, in a cell that a learned potential had quenched. A defect's structure is a minimum from a search about one site. It needn't be the lowest there, nor its charge the stable one. The cell has one defect for about 100 O, and a uniform background cancels any charge. Its O are matched to the perfect film's by the least movement, which also names any vacant site, and a distance from the defect is from the nearest of that site and its H. r²SCAN and LAK are meta-GGAs, and HSE06 is a screened hybrid. A quadrupole coupling, as NMR sees it, is C_Q = eQV_zz/h, where V_zz is the largest principal value in size of the electric field gradient at the nucleus, with the atoms at rest and no spin. η is that tensor's asymmetry, from 0 to 1, and near 1 the sign of C_Q means little. Q is 2.85783 for ²H, −25.58 for ¹⁷O, 772 for ¹¹⁵In, 107 for ⁷¹Ga and 122 for ⁶⁷Zn, in mb (Pyykkö, Mol. Phys. 116, 1328, 2018), the last good to 8%. The cores are frozen, so their polarisation is left out. The atoms described are any H, any hydroxyl's O, the nearest metal to any H on metal and, where electrons are trapped, the nearby metal or pair of metals whose spheres gain most s electrons in r²SCAN. Beside an H, those must also match the metals that hold the electrons in our DFT code. If that leaves no O or no metal, the most changed one is added, which is that within 4 Å whose 1s level the defect moves most, up or down. In, Ga and Zn count as bonded to O within 2.65, 2.35 and 2.5 Å, and to H within 2.45, 2.2 and 2.25, and H to O within 1.3.", "film's_making": "The film is modelled by 7 cubic, periodic and stoichiometric cells of 174 atoms, with no surface and no hydrogen of their own. A learned potential cooled each from a melt, at 30 K/ps from 1,900 to 700 K, at no pressure. Most compositions were cooled more slowly, but those like this one then tend to crystallise. 1 more of this film's cells was dropped for beginning to crystallise. r²SCAN relaxed the cells to zero pressure, though a cube keeps a shear stress of about 1 GPa, and aged them: it put a vacancy (neutral, and +2) or a proton at each O, or a hydride beside each metal atom, relaxed, undid that and relaxed again, and kept any form that was over 0.04 eV lower with no O–O or metal–metal bond. A wider search can still find lower ones. A sputtered or ALD film isn't made so, and its structure may differ.", "known_errors": "Against PySCF's r²SCAN with all electrons in 11 small molecules, the gradients at In, Ga and Zn were on average 10 to 12% too small with the usual potentials, and 2 to 4% with semicore ones, which free the next s and p shells. With either they were about 4% too small at O, and 3% too large at H. In four cells of amorphous InGaZnO₄, semicore potentials raised In's by 10%, Ga's by 9% and Zn's by 4%. No value here is corrected for that. In five defects' cells with the usual potentials, a cutoff of 600 eV or four k-points moved an element's in r²SCAN by under 1% on average. No larger cell was tried, and no second code has repeated a film.", "lab_check": "Against seven measured couplings of Zn, Ga and O in crystalline oxides and hydroxides, r²SCAN's median miss was 20%, which misses our bar of 15%, LAK's 20% and HSE06's 18%. r²SCAN's were 20 to 26% too small at three Ga, 43% at the one Zn, and up to 17% too large at three O. With semicore potentials, which we tried afterwards, its median miss was 18%. We found none at In or H, or in a film.", "series": "Quadrupole couplings: added H atoms in amorphous In–Zn oxide (In:Zn = 5:1)", "cell": {"name": "cell 7, site 101", "atoms_with_no_defect": "In60 Zn12 O102", "side_Å": 13.26, "film's_density_g/cm³": 6.63}, "charge": "+1", "hydrogen_is": "a hydroxyl", "atoms_within_4_Å_of_the_defect_or_described_below,_by_their_numbers_in_this_cell,_xyz_in_Å": "H 174: 0.00 0.00 0.00; O 101: 0.73 -0.19 -0.64; O 136: -1.46 0.75 0.92; In 22: 1.03 1.85 -1.47; O 92: -1.02 1.65 -1.85; In 7: -2.59 0.45 -0.83; In 32: 2.64 -1.07 0.12; In 37: 0.37 -1.67 -2.33; O 91: 1.13 2.69 0.43; O 161: -1.83 -1.02 -2.13; In 41: -0.76 2.64 1.39; O 165: -2.20 -2.05 0.83; In 50: -0.34 -2.80 1.40; O 116: 1.64 -2.41 1.27; O 82: 0.47 1.53 2.83; In 58: -1.88 -0.19 2.73; O 100: -0.38 -3.18 -0.94; O 157: 2.62 -1.44 -1.95; O 135: 3.43 0.75 0.66; O 148: -0.69 -1.78 3.24; In 38: 2.45 2.10 2.14; In 6: -2.43 -2.83 -1.17", "nuclei": [{"nucleus": "²H of atom 174", "is": "a hydroxyl's H", "neighbours_(and_how_many_O_each_metal_has)": "nearest O at 0.988 and 1.88 Å; its O has In at 2.23 Å (5 O), In at 2.23 Å (5 O), In at 2.27 Å (6 O)", "C_Q_MHz": {"r²SCAN": 0.227, "LAK": 0.226, "HSE06": 0.228}, "η": {"r²SCAN": 0.02, "LAK": 0.02, "HSE06": 0.02}}, {"nucleus": "¹⁷O of atom 101", "is": "a hydroxyl's O", "neighbours_(and_how_many_O_each_metal_has)": "In at 2.23 Å (5 O), In at 2.23 Å (5 O), In at 2.27 Å (6 O); H at 0.988 Å", "from_the_defect_Å": 0.99, "in_the_perfect_film": "In at 2.10 Å (5 O), In at 2.11 Å (6 O), In at 2.15 Å (5 O)", "moved_from_there_Å": 0.17, "in_the_perfect_film_in_r²SCAN": {"C_Q_MHz": 2.73, "η": 0.65}, "C_Q_MHz": {"r²SCAN": -5.35, "LAK": -5.61, "HSE06": -5.34}, "η": {"r²SCAN": 0.17, "LAK": 0.17, "HSE06": 0.17}}, {"nucleus": "¹¹⁵In of atom 32", "is": "the most changed metal within 4 Å", "neighbours": "O at 2.02, 2.05, 2.11, 2.22 and 2.23 Å; nearest metal In at 3.26 Å", "from_the_defect_Å": 2.85, "in_the_perfect_film": "O at 2.04, 2.07, 2.11, 2.15 and 2.29 Å; nearest metal In at 3.30 Å", "moved_from_there_Å": 0.07, "in_the_perfect_film_in_r²SCAN": {"C_Q_MHz": 218, "η": 0.5}, "C_Q_MHz": {"r²SCAN": 259, "LAK": 257, "HSE06": 275}, "η": {"r²SCAN": 0.66, "LAK": 0.67, "HSE06": 0.65}}], "other_atoms_within_4_Å": {"columns": "the atom (and its neighbours), its distance from the defect in Å, C_Q in MHz in the perfect film in r²SCAN, the same here in r²SCAN, LAK and HSE06, and η here in r²SCAN", "rows": ["O 136 (In3) 1.88 5.75 4.00 3.65 4.27 0.34", "In 22 (5 O) 2.58 181 359 357 379 0.29", "O 92 (In4) 2.68 2.23 3.20 3.09 3.28 0.70", "In 7 (5 O) 2.75 -266 290 288 303 0.87", "In 37 (6 O) 2.88 -175 136 135 141 0.80", "O 91 (In3Zn) 2.94 2.79 2.95 2.74 3.12 0.78", "O 161 (In4) 2.99 2.86 3.33 3.04 3.59 0.55", "In 41 (5 O) 3.08 -135 -160 -159 -170 0.49", "O 165 (In3, was In4) 3.12 1.97 -2.32 -2.18 -2.48 0.64", "In 50 (5 O) 3.15 -173 -191 -191 -201 0.52", "O 116 (In3) 3.18 4.64 4.95 4.42 5.31 0.50", "O 82 (In3) 3.25 3.31 3.81 3.55 4.01 0.38", "In 58 (4 O) 3.32 -243 185 183 193 0.62", "O 100 (In3Zn) 3.34 1.29 1.07 1.12 1.08 0.96", "O 157 (In3Zn) 3.57 -2.87 -2.32 -2.25 -2.32 0.51", "O 135 (In4) 3.57 -2.18 -2.15 2.05 -2.31 0.97", "O 148 (In3) 3.76 5.17 4.75 4.30 5.09 0.41", "In 38 (6 O) 3.88 116 112 110 118 0.86", "In 6 (5 O) 3.91 302 238 235 251 0.84"]}, "run_times": ["r²SCAN ground state, with core levels and field gradients, in VASP, 2 runs (174 to 175 atoms): 468 to 644 s each on 16 vCPUs (Intel Xeon).", "LAK ground state, with core levels and field gradients, in VASP (175 atoms): 797 s on 16 vCPUs (AMD EPYC).", "HSE06 ground state, with core levels and field gradients, in VASP (175 atoms): 2,402 s on 16 vCPUs (AMD EPYC)."]}